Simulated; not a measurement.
{"formula": "YBi2O4F", "space_group": "P4/mmm", "property": "relaxed structure and formation energy", "method": {"name": "r²SCAN", "program": "dft", "known_error": "On oxides and halides in our tests, it missed measured formation enthalpies by 0.07 eV per atom and volumes by 1% on average. Its competing phases and elements may have used any of our builds. Put on one zero, their energies agreed within 0.13 meV per atom in nine of ten, but about one magnetic run in fifty ended in another state."}, "notes": ["A learned potential took the relaxation's first steps, and DFT finished it. No distortion of lower symmetry was looked for, except any that an order of spins or orbitals brings, so the crystal may be unstable against one.", "The values with spin–orbit coupling rest on a further run, with no atom moved. All the others leave it out. In our tests on four compounds of Pb, formation energies lay 0.12 eV per atom below measured enthalpies on average without the coupling, and 0.03 below with it.", "The hull is built from a list of measured and predicted phases of these elements, in the same method. Most of those were relaxed by a learned potential and then loosely by DFT, which in a few left the potential's cell as it was.", "In our tests the cohesive energies of 22 transition metals missed by 0.4 eV per atom on average, and a compound carries its elements' errors in proportion.", "Without spin–orbit coupling, which lowers free atoms of Tl, Pb, Bi and Po, the cohesive energy is too high.", "Our list of phases has no other structure of this formula, so none was compared.", "The gap in r²SCAN is typically 20 to 30% too narrow, by our tests.", "With spin–orbit coupling a gap in r²SCAN is usually too narrow, so it needn't be nearer the real one than the gap without."], "caution": "Some of these results are doubtful; see the notes after them.", "structure": {"cell": {"a": 3.803, "c": 8.534}, "sites": [["Y", "1a", 0, 0, 0], ["Bi", "2h", 0.5, 0.5, 0.2951], ["O", "4i", 0, 0.5, 0.163], ["F", "1b", 0, 0, 0.5]], "relaxed_in": "r²SCAN", "before_relaxation": {"source": "a calculated one from the Open Quantum Materials Database", "space_group": "P4/mmm", "cell": {"a": 3.804, "c": 8.456}, "sites": [["Y", "1a", 0, 0, 0], ["Bi", "2h", 0.5, 0.5, 0.2997], ["O", "4i", 0, 0.5, 0.1646], ["F", "1b", 0, 0, 0.5]]}}, "values": {"formation_energy_eV_per_atom": -2.351, "energy_above_hull_meV_per_atom": 30, "cohesive_energy_eV_per_atom": 4.97, "band_gap_eV": 1.72, "gap_is_direct": false, "least_direct_gap_eV": 1.9, "density_g_per_cm3": 7.94, "volume_Å3_per_atom": 15.43, "magnetic_order": "none", "formation_energy_with_spin_orbit_eV_per_atom": -2.242, "band_gap_with_spin_orbit_eV": 1.58, "least_direct_gap_with_spin_orbit_eV": 1.75, "dimensions_of_bonding": 3, "is_polar": false, "nearest_neighbours_Å": {"Bi–O": 2.21, "Y–O": 2.36, "Bi–F": 3.21}, "neighbours": {"Y": "8 O at 2.36 Å [YO₈ cube]", "Bi": "4 O at 2.21 Å and 4 F at 3.21 Å", "O": "2 Bi at 2.21 Å and 2 Y at 2.36 Å", "F": "8 Bi at 3.21 Å"}, "shortest_distances_of_other_pairs_Å": {"Bi–Bi": 3.5, "Y–Bi": 3.68, "Y–Y": 3.8}, "lowest_mixture_of_other_formulas": [{"formula": "Bi2O3", "space_group": "P2_1/c", "share_of_atoms": 0.625, "formation_energy_eV_per_atom": -1.284, "structure_is_from": "the Materials Project"}, {"formula": "YOF", "space_group": "R-3m", "share_of_atoms": 0.375, "formation_energy_eV_per_atom": -4.209, "structure_is_from": "the Materials Project"}], "energy_above_that_mixture_meV_per_atom": 30}, "notes_on_the_results": {"notes": ["In a separate calculation of its elastic constants at 0 K, a strain lowered the structure's energy, so it came out mechanically unstable. These values are for it undistorted.", "Through its 8 O, Y shares edges with 4 Y and 8 Bi. Through its 4 O and 4 F, Bi shares faces with 5 Bi, edges with 4 Y and 4 Bi, and corners with 8 Bi.", "The formation energy is relative to hcp Y (ferromagnetic in r²SCAN, unlike the real metal; the moments lower that metal by about 40 meV per Y atom), rhombohedral Bi, O₂ molecules and F₂ molecules.", "No moments survive from a start with parallel spins.", "The band gap is indirect, from a point near k = (0.27, 0, 0) to Γ. The least direct gap lies at Γ. Here k is in the reciprocal axes of the conventional cell."]}, "run_times": {"relaxation_and_ground_state": ["The learned potential PET-MAD, first guess at the structure, which DFT may not use (8 atoms): 23 s on 4 vCPUs (AMD EPYC).", "r²SCAN single point, 2 runs (8 atoms): 6 s (75 k-points) and 8 s (72 k-points, spin-polarised) on 4 vCPUs (AMD EPYC).", "r²SCAN relaxation, 2 runs (8 atoms): 10 s (294 k-points, 2 steps) and 11 s (72 k-points, 7 steps) on 4 vCPUs (AMD EPYC).", "r²SCAN single point with band energies, 3 runs (8 atoms, 72 k-points): from 6 s (bands at 15 k-points) to 9 s (bands at 7 k-points) on 4 vCPUs (AMD EPYC), summing to 23 s.", "r²SCAN+SOC single point with band energies (8 atoms, 75 k-points, bands at 10 k-points): 11 s on 4 vCPUs (AMD EPYC).", "r²SCAN+SOC single point with band energies (8 atoms, 75 k-points, with a search for the band edges over many further k-points): 10 s on 16 vCPUs (AMD EPYC).", "Together these used 8.8 vCPU-minutes."]}}